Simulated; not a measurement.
{"formula": "La2Si3O9", "space_group": "P6_3/m", "property": "point defect", "of": {"defect": "Si vacancy"}, "method": {"name": "r²SCAN supercell at one k-point, searched from several starting structures in PBEsol, corrected for its size, and set against HSE06's band edges", "program": "VASP 6.6.1, with our DFT code for the band edges and the permittivity, and pydefect 0.10.1 for the correction"}, "notes": ["Charges from +2 to −4 were calculated, in a supercell of 84 atoms whose images lie 10.2 Å apart. There, at one mean-value k-point, away from Γ, VASP relaxed 42 defect structures with PBEsol, and then, with r²SCAN, the best at each charge that the defect held. A relaxation stops, often at its first step in the second functional, once it is predicted to gain under 4 meV more in the first or 8 meV in the second, and that gain is counted. One that runs out of steps may have up to 50 meV left. The size correction (after Kumagai and Oba) uses a static permittivity of 7.8 to 9.8 by axis.", "Only the nearest neighbours are listed, so longer bonds may be left out.", "The remaining notes are on the crystal's structure and ground state.", "The gap in r²SCAN is typically 20 to 30% too narrow, by our tests."], "caution": "Some of these results are doubtful; see the notes after them.", "values": {"stable_charges": null, "transition_levels": null, "formation_energy_with_fermi_level_at_valence_band_top_eV": null, "formation_energy_with_fermi_level_in_mid_gap_eV": null}, "structure": {"cell": {"a": 6.786, "c": 10.161}, "sites": [["La", "4f", "1/3", "2/3", 0.0272], ["Si", "6h", 0.2738, 0.0398, 0.25], ["O", "6h", 0.0338, 0.7938, 0.25], ["O", "12i", 0.0419, 0.6362, 0.6175]], "relaxed_in": "r²SCAN", "starting_structure": "a calculated one from the Materials Project"}, "ground_state": {"method": "r²SCAN", "program": "our DFT code", "energy_above_hull_meV_per_atom": 43, "magnetic_order": "none"}, "notes_on_the_results": {"notes": ["The band edges are HSE06's, by our DFT code, 6.1 eV apart. Aligned by the mean electrostatic potential, HSE06's valence-band top lies 0.78 eV below r²SCAN's, and its conduction-band bottom 0.41 eV above r²SCAN's, whose gap is 4.91 eV with the supercell's settings. Unless it is said below, a deep level stays put while those edges move, so its depth changes by that edge's shift.", "The defect's levels aren't settled, since at a charge of −3 a run didn't finish or didn't settle, and at a charge of 0 and −2 the whole cell rearranged. Started from the same rearrangement, the perfect supercell falls by 0.30 eV in PBEsol, so at the search's rough settings the crystal itself isn't stable.", "The study goes on without counting those runs of the defect, so none of the numbers below is settled. As the Fermi level rises through the gap, the defect's charge goes from +2 to +1, then 0, then −2, then −3, then −4. (+2/+1) lies 0.15 eV above the valence-band top and 5.95 eV below the conduction-band bottom. (+1/0) lies 1.33 eV above the valence-band top and 4.78 eV below the conduction-band bottom. (0/−2) lies 2.86 eV above the valence-band top and 3.24 eV below the conduction-band bottom. It takes more than one electron at once (negative U), and there the charge −1 lies 0.31 eV higher. (−2/−3) lies 3.21 eV above the valence-band top and 2.90 eV below the conduction-band bottom. (−3/−4) lies 3.31 eV above the valence-band top and 2.79 eV below the conduction-band bottom.", "At a charge of −4, one O atom nearby moves 1.3 Å away from the site, and then has 1 Si at 1.64 Å and 2 La at 2.42 Å, while one other O atom moves 0.7 Å towards the site. At a charge of −3, with one unpaired electron and 65% of the atoms' spin on one O, one O atom nearby moves 1.3 Å away from the site, and then has 1 Si at 1.63 Å and 2 La at 2.42 Å, while one other O atom moves 0.7 Å towards the site. At a charge of −2, one O atom nearby moves 1.6 Å away from the site, and then has 1 Si at 1.62 Å and 2 La at 2.40 to 2.44 Å, while 2 other O atoms move 0.9 to 1.1 Å, and two O have formed a bond of 1.48 Å. At a charge of 0, one O atom nearby moves 1.5 Å, into the empty site, and then has 2 O at 1.41 to 1.53 Å, while 2 other O atoms move 0.8 to 1.4 Å. At a charge of +1, with one unpaired electron and 91% of the atoms' spin on two O, one O atom nearby moves 1.7 Å, into the empty site, and then has 2 O at 1.28 to 1.50 Å, while one other O atom moves 1.3 Å away from the site.", "Formation energy, not settled: 5.04 eV with the Fermi level in mid-gap (3.94 eV at the valence-band top and −6.76 eV at the conduction-band bottom), under the conditions of growth that favour the defect most, with a chemical potential, counted from the element at 0 K, of −6.86 eV for Si, in equilibrium with O₂ gas at 1000 K and 1 bar and solid SiO₂ from the Materials Project. Under the conditions that favour it least, it costs 6.86 eV more. Where the energy is below zero, the defect would form until it had moved the Fermi level. These energies put the crystal 43 meV per atom above its competing phases of other formulas, so it is taken as level with them, which narrows the chemical potentials' range or fixes them.", "At a charge of −1 the defect can capture a hole from the valence-band top, which frees 3.17 eV. Its luminescence isn't settled, since its levels aren't, so these numbers are only for information. The atoms then rearrange, by 9.2 amu^½ Å in mass-weighted distance, and give 2.73 eV to phonons, so the emission peaks at 0.44 eV. Of that relaxation, 0.32 eV is the correction for the cell's size, mostly for the ions' polarisation beyond it. The motion and its forces are only those within the cell. An atom moves by 1.5 Å or more, so that distance is too long if a like site lies nearer. By the forces that set off that motion, the phonons' mean energy is 15 meV, and so the Huang–Rhys factor is 184. That makes the band 0.47 eV wide at half its height in the cold, and 0.90 eV at 300 K. The two states' parabolas cross 0.02 eV up, which is the classical barrier to capture without light. Any error in HSE06's gap passes into these energies. This capture is at the level (0/−1), 3.17 eV above the valence-band top and 2.94 eV below the conduction-band bottom. That isn't among the levels above, since the state at a charge of −1 misses being stable by 0.31 eV where it comes nearest. In that state, with one unpaired electron and 87% of the atoms' spin on two O, one O atom nearby moves 1.4 Å away from the site, and then has 1 Si at 1.62 Å and 2 La at 2.44 Å, while 2 other O atoms move 0.8 to 1.3 Å, and two O have formed a bond of 1.36 Å.", "At a charge of +2, +1, 0, −1, −2 and −3 at least one starting structure didn't settle, or rearranged the whole cell, and is left out. At a charge of −2 or above, the vacancy's holes can bond the anions around it in many ways. So further starting structures brought those anions together, or moved one towards the empty site. The most promising new structures, if any, were also relaxed in r²SCAN, and count where it finds them clearly lower. A still lower one isn't ruled out. Much of the conduction-band bottom lies on La, whose 4f levels r²SCAN misplaces, so the defect's levels are less sure than usual. That near the valence-band top, and at so high a charge, (+2/+1) may not lie in the gap at all, given the error of the correction for the cell's size.", "These further numbers aren't settled. States at a charge of 0 and −2 aren't counted, since the whole cell rearranged. If they are counted, then by r²SCAN's own states, at +2, +1, 0, −1, −2, −3 and −4, (+1/0) lies 0.98 eV above the valence-band top, (0/−2) lies 2.52 eV above the valence-band top and (−2/−4) lies 2.33 eV below the conduction-band bottom. A rearranged cell's energy may include the 0.30 eV that the perfect supercell gains too. The formation energy in mid-gap is then 4.01 eV, under the conditions of growth that favour the defect most.", "The remaining notes are on the crystal's structure and ground state.", "Learned potentials relaxed some other structures of this formula and put them higher, and DFT didn't calculate them, so one may still be lower."], "on_the_method": {"known_error": "This sort of defect wasn't checked systematically, but donors' levels deeper than 0.1 eV were 0.4 eV from measured ones on average, and anion vacancies' 0.6 eV; formation energies were 0.5 eV off for Schottky and Frenkel pairs, nearly all in halides, and a like calculation of neutral oxygen vacancies was 0.8 eV off."}}, "run_times": {"this_property": ["Our DFT code, r²SCAN single point (28 atoms, 48 k-points): 12 s on 4 vCPUs (Intel Xeon 6975P-C).", "Our DFT code, HSE06 single point with band energies (28 atoms, 18 k-points, bands at 1 k-point): 74 s on 16 vCPUs (AMD EPYC).", "Our DFT code, r²SCAN single point with band energies (28 atoms, 75 k-points, bands at 4 k-points): 9 s on 4 vCPUs (Intel Xeon 6975P-C).", "Our DFT code, r²SCAN DFPT Γ-point phonons, permittivity and Born charges with their ground state (28 atoms, 48 k-points, further k-points of its own for the field's response): 55 s on 16 vCPUs (AMD EPYC).", "pydefect, finite-size charge corrections, 30 runs: 2 to 3 s each on 4 vCPUs, summing to 72 s.", "Its runs, timed or not, include those on the perfect crystal, and any on an element, but not those behind its hull of competing phases."]}}